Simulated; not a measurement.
{"series": "Permittivity and gap: rutile TiO₂ with 2 Al for Ti and 2 M for Ti in 8 formula units, in the lowest arrangement found, stress-free", "what_changes": "M", "about": "These values are gathered from the members' own records, and the series may have further members that aren't given here. A pair of members is compared in the methods that have both. The methods disagree on it if two put it in opposite orders, each by more than any stated margin, and it's otherwise too close to tell if one is within that margin. Signs are counted likewise. A percentage is null where the mean size is within the margin. Agreement between methods doesn't show that they're right.", "quantities": [{"quantity": "1000 over the mean static permittivity", "methods_and_checks": ["DFT in VASP at 0 K, in small ordered cells, from structures that the learned potential PET-MAD proposed. Each functional has its own relaxations. A ferroelectric cell's permittivity is that of one frozen domain. So a dopant or strain that makes it more polar can lower it here, and yet raise it at room temperature, by bringing the Curie point nearer. No such permittivity has a check against measurements. Of the checks against measurements that bear on such cells, r²SCAN+rVV10 passed 1 and missed 3, as the members' records say. It missed the check of changes with doping and alloying. A doped cell is one arrangement in one shape of cell, either of which can decide the sign of a change. Undoped rutile TiO₂ is much too soft here. Its permittivity in r²SCAN+rVV10 is about 270 along a and 440 along c, against a measured 90 and 167 at room temperature, and 115 and 251 at 4 K (Samara and Peercy). So it probably turns polar too readily with strain or dopants. In PBEsol even the stress-free crystal distorts, by its vibration at (½, ½, ¼), which the real one doesn't."], "members": [{"member": "Sb", "note": "As the cell repeats, its added Al and Sb atoms form an endless network of sites under 4.7 Å apart.", "r²SCAN+rVV10": 26.1, "PBEsol": 20.8, "LDA": 26.0}, {"member": "Ta", "note": "As the cell repeats, its added Al and Ta atoms form an endless network of sites under 4.7 Å apart.", "r²SCAN+rVV10": 15.6, "PBEsol": 14.0, "LDA": 15.0}], "agreement": {"margin": 0.4, "all methods": {"on_each_member's_sign": {"agree": 2, "disagree": 0}, "on_each_pair's_order": {"agree": 1, "disagree": 0}}, "PBEsol against r²SCAN+rVV10": {"on_each_member's_sign": {"agree": 2, "disagree": 0}, "on_each_pair's_order": {"agree": 1, "disagree": 0}, "mean_difference": -3.45, "mean_absolute_difference_as_percent_of_the_mean_size": 16.5, "mean_absolute_difference_in_changes_between_members_as_percent_of_their_mean_size": 35.2}, "LDA against r²SCAN+rVV10": {"on_each_member's_sign": {"agree": 2, "disagree": 0}, "on_each_pair's_order": {"agree": 1, "disagree": 0}, "mean_difference": -0.35, "mean_absolute_difference_as_percent_of_the_mean_size": 1.7, "mean_absolute_difference_in_changes_between_members_as_percent_of_their_mean_size": 4.8}}}, {"quantity": "the permittivity between fields of ±1 MV/cm along the most polarisable axis", "methods_and_checks": ["DFT in VASP at 0 K, in small ordered cells, from structures that the learned potential PET-MAD proposed. Each functional has its own relaxations. Of the checks against measurements that bear on such cells, r²SCAN+rVV10 passed none and missed 1, as the members' records say. A doped cell is one arrangement in one shape of cell, either of which can decide the sign of a change."], "members": [{"member": "Sb", "note": "As the cell repeats, its added Al and Sb atoms form an endless network of sites under 4.7 Å apart.", "r²SCAN+rVV10": 67.6, "PBEsol": 90.1, "LDA": 68.4}, {"member": "Ta", "note": "As the cell repeats, its added Al and Ta atoms form an endless network of sites under 4.7 Å apart.", "r²SCAN+rVV10": 86.6, "PBEsol": 110.0, "LDA": 88.9}], "agreement": {"margin": 2.6, "all methods": {"on_each_member's_sign": {"agree": 2, "disagree": 0}, "on_each_pair's_order": {"agree": 1, "disagree": 0}}, "PBEsol against r²SCAN+rVV10": {"on_each_member's_sign": {"agree": 2, "disagree": 0}, "on_each_pair's_order": {"agree": 1, "disagree": 0}, "mean_difference": 23.0, "mean_absolute_difference_as_percent_of_the_mean_size": 29.8, "mean_absolute_difference_in_changes_between_members_as_percent_of_their_mean_size": 4.7}, "LDA against r²SCAN+rVV10": {"on_each_member's_sign": {"agree": 2, "disagree": 0}, "on_each_pair's_order": {"agree": 1, "disagree": 0}, "mean_difference": 1.55, "mean_absolute_difference_as_percent_of_the_mean_size": 2.0, "mean_absolute_difference_in_changes_between_members_as_percent_of_their_mean_size": 7.9}}}, {"quantity": "the gap, in eV", "methods_and_checks": ["DFT in VASP at 0 K, in small ordered cells, from structures that the learned potential PET-MAD proposed. Each functional has its own relaxations, but for the hybrids and any G₀W₀, which are on the r²SCAN+rVV10 structures. Of the checks against measurements that bear on such cells, HSE06 passed 1 and missed none, as the members' records say. A doped cell is one arrangement in one shape of cell, either of which can decide the sign of a change."], "members": [{"member": "Sb", "note": "As the cell repeats, its added Al and Sb atoms form an endless network of sites under 4.7 Å apart.", "r²SCAN+rVV10": 2.05, "PBEsol": 1.57, "LDA": 1.58, "HSE06": 3.28, "dielectric-dependent hybrid": 3.35}, {"member": "Ta", "note": "As the cell repeats, its added Al and Ta atoms form an endless network of sites under 4.7 Å apart.", "r²SCAN+rVV10": 2.45, "PBEsol": 2.06, "LDA": 2.03, "HSE06": 3.68, "dielectric-dependent hybrid": 3.61}], "agreement": {"margin": 0.02, "all methods": {"on_each_member's_sign": {"agree": 2, "disagree": 0}, "on_each_pair's_order": {"agree": 1, "disagree": 0}}, "PBEsol against r²SCAN+rVV10": {"on_each_member's_sign": {"agree": 2, "disagree": 0}, "on_each_pair's_order": {"agree": 1, "disagree": 0}, "mean_difference": -0.435, "mean_absolute_difference_as_percent_of_the_mean_size": 19.3, "mean_absolute_difference_in_changes_between_members_as_percent_of_their_mean_size": 22.5}, "LDA against r²SCAN+rVV10": {"on_each_member's_sign": {"agree": 2, "disagree": 0}, "on_each_pair's_order": {"agree": 1, "disagree": 0}, "mean_difference": -0.445, "mean_absolute_difference_as_percent_of_the_mean_size": 19.8, "mean_absolute_difference_in_changes_between_members_as_percent_of_their_mean_size": 12.5}, "HSE06 against r²SCAN+rVV10": {"on_each_member's_sign": {"agree": 2, "disagree": 0}, "on_each_pair's_order": {"agree": 1, "disagree": 0}, "mean_difference": 1.23, "mean_absolute_difference_as_percent_of_the_mean_size": 54.7, "mean_absolute_difference_in_changes_between_members_as_percent_of_their_mean_size": 0.0}, "dielectric-dependent hybrid against r²SCAN+rVV10": {"on_each_member's_sign": {"agree": 2, "disagree": 0}, "on_each_pair's_order": {"agree": 1, "disagree": 0}, "mean_difference": 1.23, "mean_absolute_difference_as_percent_of_the_mean_size": 54.7, "mean_absolute_difference_in_changes_between_members_as_percent_of_their_mean_size": 35.0}}}]}